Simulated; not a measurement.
{"formula": "Y3Ni7Al2", "space_group": "R-3m", "property": "optical response and colour of a metal", "method": {"name": "r²SCAN", "program": "dft", "known_error": "In our tests on 21 metals, its reflectance near 633 nm missed the measured one by 4 percentage points in the median, but by 19 to 28 in copper, TiN and AuAl₂, and in an earlier test by 38 in VN."}, "notes": ["The spectrum is that of independent particles, without local fields or spin–orbit coupling. The free electrons' damping isn't calculated, but taken as 0.1 eV. The transitions between bands are smeared by 0.1 eV, and their lifetimes, which would smooth peaks and dips, are left out.", "A reflectance is a flat surface's at normal incidence, and the colour is that of its mirror reflection in daylight. They and ε are means over polarisations. The film is free-standing and has that mean ε, and the sunlight is AM1.5G. The sphere is far smaller than the wavelength, and a value for a range is a mean over photon energy.", "The lowest plasmon is taken as the first energy at which ε₁ rises through zero with an ε₂ under 2, or under 5 if that zero is sharp. The strongest peak of energy loss can lie far higher. Over 8 eV ε₁ often grazes zero, so the plasmon can be many eV wide, and another zero could have counted. Its energy hasn't been tested against measurement."], "values": {"unscreened_plasma_energy_of_free_electrons_eV": 3.54, "least_unscreened_plasma_energy_over_polarisations_eV": 2.74, "polarisation_of_plasmon_and_onset": "along c", "lowest_plasmon_eV": 13.65, "interband_onset_eV": null, "reflectance_percent": {"450 nm": 50, "550 nm": 56, "633 nm": 65, "650 nm": 65}, "permittivity_at_633_nm": {"ε1": -9.8, "ε2": 18}, "interband_ε2": {"0.5 eV": 76, "0.75 eV": 67, "1 eV": 38, "1.25 eV": 29, "1.5 eV": 28, "2 eV": 17, "3 eV": 11, "5 eV": 6.7}, "plasmonic_quality_−ε1/ε2_at_633_nm": 0.54, "colour_CIELAB": {"L*": 80, "a*": 5, "b*": 7, "C*": 9}, "sunlight_absorbed_by_an_opaque_piece_percent": 38, "daylight_through_a_10_nm_film_percent": 30, "width_of_hyperbolic_range_eV": 0.0, "absorption_of_a_small_sphere_in_water_um2_per_um3": {"400 to 700 nm": 19, "700 to 1350 nm": 4.5}, "mean_interband_ε2_from_800_to_2500_nm": 46}, "structure": {"cell": {"a": 5.126, "c": 23.532}, "sites": [["Y", "3a", 0, 0, 0], ["Y", "6c", 0, 0, 0.1404], ["Ni", "3b", 0, 0, 0.5], ["Ni", "18h", 0.1645, 0.8355, 0.4151], ["Al", "6c", 0, 0, 0.3322]], "relaxed_in": "r²SCAN", "starting_structure": "a calculated one from the Alexandria database"}, "ground_state": {"method": "r²SCAN", "program": "dft", "energy_above_hull_meV_per_atom": 19, "magnetic_order": "none"}, "notes_on_the_results": {"notes": ["The free electrons' plasma energy is 3.54 eV (2.7 across c and 4.8 along c). The plasmon is given for light polarised along c, where the crystal conducts best. With the transitions between bands, the lowest plasmon lies at 13.65 eV, where that polarisation's ε₁ rises through zero and ε₂, with the free electrons' part, is 1.2.", "For light polarised along c, the ε₂ of the transitions between bands is already over 1 at 0.3 eV, the lowest energy that is looked at, so no onset is given. A clear window, in which it stays under 1 just above the plasmon, is looked for only where the plasmon lies under 5 eV.", "The absorption of a small sphere of it in water has no strong, clear peak between 0.5 and 5 eV, but rises to 72 μm² per μm³ by 5 eV. The sphere's plasmon needs ε₁ near −3.5 and a small ε₂.", "From 0.45 eV to 0.75 eV, ε₁ is negative for one polarisation and positive for another, and that is the widest of several such stretches. But to count as hyperbolic it has to be larger in size than ε₂ in both, and no such range is 0.05 eV wide. Within that stretch it comes nearest at 0.60 eV, where ε is 10 + 68i across c and −61 + 101i along c."]}, "run_times": {"this_property": ["r²SCAN single point with independent-particle optics (12 atoms, 392 k-points, 190 bands, k·p interpolation between the k-points): 2.7 min on 4 vCPUs (AMD EPYC)."]}}